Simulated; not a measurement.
{"formula": "InMoO4", "space_group": "P2_1/c", "property": "lattice thermal conductivity", "of": {"temperature_K": 600}, "method": {"name": "the phonons' Boltzmann equation with three-phonon, four-phonon and isotope scattering but none by spins, and wave-like tunnelling between branches, on forces from r²SCAN+U", "program": "The DFT code, phono3py 4.13 and FourPhonon 1.3, with our own scripts for the force constants", "known_error": "In our test of r²SCAN near 300 K on 44 crystals that are bonded in three dimensions, it lay typically 13% above single crystals' measured values and 50% above polycrystals', and one in ten was off by a factor of 2. None of those was a metal or a magnet, or held hydrogen."}, "notes": ["The crystal is taken as perfectly ordered, and any mixing of its elements on one kind of site, as in a solid solution, would usually lower the conductivity, and greatly if their masses differ widely.", "The conductivity is a mean over directions, for the perfect lattice as it is at 0 K, whether or not that survives to this temperature.", "The force constants were fitted to the forces in 70 randomly displaced supercells, with Born charges found by perturbation theory with PBEsol+U, on the crystal as relaxed in that, with a U of 4.38 eV on Mo.", "The forces are those of the ferromagnetic state that was calculated, at 0 K. Heat that the spins carry is left out, and so is their scattering of phonons. That scattering would lower the lattice's part, above all where the spins are disordered. In our test at 300 K, MnF₂, MnO and MnTe, and NiO and Fe₂O₃ with a U, came out at 0.7 to 1.4 times their measured conductivities, but Cr₂O₃ at 3.4 times.", "The strongest bonds set the cubic forces' share, which says little of a loosely held atom.", "The carriers' medians are weighted by the heat that each mode carries, and that of the free path needn't be the product of the other two. These medians follow whichever modes still carry the heat, so more scattering can raise them.", "Branches are counted from the lowest at each wavevector.", "The phonons' mesh has 225 wavevectors, and a listed mode's share of the heat is that of all its equivalent wavevectors together. The modes nearest Γ also stand for the longer waves that the mesh misses, so their shares, and those of the lowest frequencies, depend on the mesh.", "Tunnelling between branches is in the conductivity, and is left out of the shares of the heat and of the medians.", "The heat capacity and the diffusivity too are the vibrations' alone.", "Wavevectors q are in the reciprocal axes of the conventional cell.", "The remaining notes are on the crystal's structure and ground state.", "The gap in r²SCAN+U may be too narrow, but a U on Mo or W can also open a gap in a crystal that is really a metal.", "r²SCAN+U can choose the wrong magnetic order, or give one to a crystal that really has none.", "A U can give moments to a compound with one d electron that really has none, as it does the metal SrVO₃, and VO₂, whose ions really pair."], "caution": "The crystal's structure or ground state is in some doubt; see the notes after the results.", "values": {"conductivity_W_per_m_K": 3.0, "conductivity_by_axis_W_per_m_K": {"a": 2.3, "b": 3.5, "c": 3.2}, "isotopically_pure_conductivity_W_per_m_K": 3.0, "conductivity_in_100_nm_grains_W_per_m_K": 2.5, "conductivity_by_axis_within_one_100_nm_grain_W_per_m_K": {"a": 2.0, "b": 3.0, "c": 2.6}, "frequency_below_which_heat_is_carried_in_100_nm_grains_cm-1": {"50%": 75, "90%": 271}, "percent_of_heat_by_the_lowest_three_branches_in_100_nm_grains": 57, "lattice_thermal_diffusivity_mm2_per_s": 0.95, "isochoric_heat_capacity_MJ_per_m3_K": 3.19, "heat_carriers": {"median_free_path_nm": 14, "median_speed_km_per_s": 2.8, "median_lifetime_ps": 3.9, "percent_of_heat_capacity_that_carries_half_the_heat": 0.79}, "frequency_below_which_heat_is_carried_cm-1": {"50%": 66, "90%": 229}, "percent_of_heat_by_frequency_cm-1": {"0 to 50": 35, "50 to 100": 37, "100 to 150": 11, "150 to 200": 5, "200 to 250": 3, "250 to 300": 2, "300 to 350": 2, "over 350": 5}, "percent_of_heat_by_branch": {"1": 26, "2": 25, "3": 13, "4": 5, "5": 5, "6": 1, "7 to 72": 24}, "modes_that_carry_the_most_heat": [{"branch": 2, "at": "q = (0, 0, 1/5)", "equivalent_wavevectors": 2, "frequency_cm-1": 33, "speed_km_per_s": 3.6, "lifetime_ps": 24, "percent_of_heat": 3.3}, {"branch": 2, "at": "q = (0, 1/9, 0)", "equivalent_wavevectors": 2, "frequency_cm-1": 27, "speed_km_per_s": 3.8, "lifetime_ps": 29, "percent_of_heat": 3.2}, {"branch": 3, "at": "q = (0, 1/9, 0)", "equivalent_wavevectors": 2, "frequency_cm-1": 47, "speed_km_per_s": 6.3, "lifetime_ps": 9.9, "percent_of_heat": 3.0}, {"branch": 2, "at": "q = (0, 1/9, 1/5)", "equivalent_wavevectors": 4, "frequency_cm-1": 42, "speed_km_per_s": 3.5, "lifetime_ps": 15, "percent_of_heat": 3.0}, {"branch": 1, "at": "q = (0, 0, 1/5)", "equivalent_wavevectors": 2, "frequency_cm-1": 25, "speed_km_per_s": 2.7, "lifetime_ps": 37, "percent_of_heat": 2.9}, {"branch": 1, "at": "q = (0, 1/9, 1/5)", "equivalent_wavevectors": 4, "frequency_cm-1": 32, "speed_km_per_s": 2.9, "lifetime_ps": 19, "percent_of_heat": 2.7}, {"branch": 1, "at": "q = (1/5, 0, 0)", "equivalent_wavevectors": 2, "frequency_cm-1": 25, "speed_km_per_s": 2.7, "lifetime_ps": 34, "percent_of_heat": 2.7}, {"branch": 1, "at": "q = (0, 1/9, 0)", "equivalent_wavevectors": 2, "frequency_cm-1": 22, "speed_km_per_s": 3.1, "lifetime_ps": 34, "percent_of_heat": 2.6}], "heat_capacity_weighted_anharmonic_linewidth_percent_of_frequency": 3.9, "cubic_forces_at_classical_thermal_displacements_percent_of_harmonic": 22, "four_phonon_percent_of_heat_carrying_phonons_scattering": 10, "tunnelling_percent_of_conductivity": 23}, "structure": {"cell": {"a": 7.453, "b": 5.256, "c": 7.497, "beta": 101.06}, "sites": [["In", "4e", 0.1613, 0.2385, 0.3469], ["Mo", "4e", 0.3291, 0.748, 0.6679], ["O", "4e", 0.1026, 0.5738, 0.1884], ["O", "4e", 0.1954, 0.0547, 0.091], ["O", "4e", 0.3103, 0.6071, 0.9275], ["O", "4e", 0.4429, 0.1006, 0.7916]], "relaxed_in": "r²SCAN+U (U = 2.7 eV on Mo)", "starting_structure": "a calculated one from the Alexandria database"}, "ground_state": {"method": "r²SCAN+U", "program": "dft", "energy_above_hull_meV_per_atom": 26, "magnetic_order": "ferromagnetic"}, "notes_on_the_results": {"notes": ["The conductivity would be 9% higher without four-phonon scattering, and unchanged in the relaxation-time approximation.", "Our own correction for the longest sound waves, which phono3py's mesh samples poorly, gives 12% of the conductivity.", "The grains' walls are taken to scatter every phonon. The conductivity in grains includes 0.69 W/(m K) of tunnelling, which was calculated again with the walls' scattering added to the modes' widths. The values by axis within one grain include tunnelling.", "Tunnelling isn't calculated again for the mean values without four-phonon scattering and with one isotope of each element, but is held at 0.68 W/(m K).", "By the fitted force constants, the lowest optical mode at Γ is 66 cm⁻¹, moving the atoms mostly along a, with 62% of its kinetic energy on In and 30% on Mo; and the lowest mode of the waves that double the cell, at q = (0, 0, 1/2), is 54 cm⁻¹, moving the atoms mostly along a, with 54% of its kinetic energy on In, 32% on Mo and 14% on O. A mode can be low because its atoms are heavy, so these shares needn't show which atom is held most loosely.", "A separate calculation of its harmonic spectrum, by frozen waves, found no imaginary mode at its own wavevectors.", "The remaining notes are on the crystal's structure and ground state.", "Another structure of this formula, one from Alexandria in space group Cmmm, lies 18 meV per atom below the crystal."]}, "run_times": {"this_property": ["Drawing of randomly displaced supercells: 3 s on 4 vCPUs (Intel Xeon).", "r²SCAN+U single point, 74 runs (spin-polarised): from 25 s (72 atoms, 2×2×2 k-mesh) to 2.5 min (120 atoms, 12 k-points) on 16 vCPUs, summing to 78 min.", "PBEsol+U single point, 4 runs (24 atoms, spin-polarised): from 10 s (16 k-points, light settings) to 36 s (32 k-points) on 4 vCPUs (Intel Xeon), summing to 74 s.", "PBEsol+U single point (24 atoms, 128 k-points, spin-polarised): 24 s on 16 vCPUs (Intel Xeon).", "PBEsol+U search for the lowest filling of the orbitals, 2 runs (24 atoms, 12 k-points, spin-polarised, light settings): 12 s to 2.4 min each on 4 vCPUs (Intel Xeon).", "PBEsol+U relaxation (24 atoms, 32 k-points, spin-polarised, 8 steps): 14 s on 16 vCPUs (AMD EPYC).", "PBEsol+U single point with band energies, 3 runs (24 atoms, 128 k-points, spin-polarised): from 15 s (bands at 11 k-points) to 25 s (bands at 104 k-points) on 16 vCPUs (AMD EPYC), summing to 57 s.", "PBEsol+U DFPT permittivity and Born charges with their ground state (24 atoms, 90 k-points, further k-points of its own for the field's response, spin-polarised): 2.1 min on 16 vCPUs (AMD EPYC).", "phono3py and FourPhonon, phonon Boltzmann transport with three-phonon scattering and randomly sampled four-phonon processes, after a fit of force constants to given forces (24 atoms, 225 three-phonon q-points): 5.9 min on 16 vCPUs (Intel Xeon).", "Together these used 24 vCPU-hours."]}}